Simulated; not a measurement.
{"formula": "Ba4LaMg5", "space_group": "P4/mmm", "property": "relaxed structure and formation energy", "method": {"name": "r²SCAN", "program": "dft", "known_error": "On alloys and other crystals with few anions or none in our tests, it missed measured formation enthalpies by 0.05 eV per atom and volumes by 1.5% on average. Its competing phases and elements may have used any of our builds. Put on one zero, their energies agreed within 0.13 meV per atom in nine of ten, but about one magnetic run in fifty ended in another state."}, "notes": ["A learned potential took the relaxation's first steps, and DFT finished it. No distortion of lower symmetry was looked for, except any that an order of spins or orbitals brings, so the crystal may be unstable against one.", "The hull is built from a list of measured and predicted phases of these elements, in the same method. Most of those were relaxed by a learned potential and then loosely by DFT, which in a few left the potential's cell as it was.", "The states at the Fermi level are averaged over about 0.1 eV.", "A label such as Ba1 counts that element's sites, in the structure's order.", "The formation energy is relative to bcc Ba, double hcp La and hcp Mg.", "Our list of phases has no other structure of this formula, so none was compared."], "caution": "Some of these results are doubtful; see the notes after them.", "structure": {"cell": {"a": 4.259, "c": 21.866}, "sites": [["Ba", "2g", 0, 0, 0.1884], ["Ba", "2g", 0, 0, 0.3963], ["La", "1a", 0, 0, 0], ["Mg", "1d", 0.5, 0.5, 0.5], ["Mg", "2h", 0.5, 0.5, 0.0806], ["Mg", "2h", 0.5, 0.5, 0.2934]], "relaxed_in": "r²SCAN", "before_relaxation": {"source": "a calculated one from the Alexandria database", "space_group": "P4/mmm", "cell": {"a": 4.244, "c": 21.761}, "sites": [["Ba", "2g", 0, 0, 0.1872], ["Ba", "2g", 0, 0, 0.3958], ["La", "1a", 0, 0, 0], ["Mg", "1d", 0.5, 0.5, 0.5], ["Mg", "2h", 0.5, 0.5, 0.0799], ["Mg", "2h", 0.5, 0.5, 0.2919]]}}, "values": {"formation_energy_eV_per_atom": -0.057, "energy_above_hull_meV_per_atom": 33, "cohesive_energy_eV_per_atom": 2.12, "band_gap_eV": 0.0, "states_at_fermi_level_per_eV_per_atom": 0.78, "unenhanced_sommerfeld_coefficient_mJ_per_K2_per_mol_of_atoms": 1.84, "density_g_per_cm3": 3.39, "volume_Å3_per_atom": 39.66, "magnetic_order": "ferromagnetic", "kind_of_order_is_decided_in_this_method": false, "net_moment_μB_per_formula_unit": 0.24, "dimensions_of_bonding": 3, "is_polar": false, "nearest_neighbours_Å": {"La–Mg": 3.49, "Ba–Mg": 3.76}, "neighbours": {"Ba1": "8 Mg (4 at 3.79 and 4 at 3.82 Å), 1 La at 4.12 Å and 4 Ba at 4.26 Å", "Ba2": "8 Mg (4 at 3.76 and 4 at 3.77 Å) and 4 Ba at 4.26 Å", "La": "8 Mg at 3.49 Å and 2 Ba at 4.12 Å", "Mg1": "8 Ba at 3.77 Å", "Mg2": "4 La at 3.49 Å, 1 Mg at 3.52 Å and 4 Ba at 3.82 Å", "Mg3": "8 Ba (4 at 3.76 and 4 at 3.79 Å)"}, "lowest_mixture_of_other_formulas": [{"formula": "LaMg3", "space_group": "Fm-3m", "share_of_atoms": 0.4, "formation_energy_eV_per_atom": -0.152, "structure_is_from": "the Materials Project"}, {"formula": "BaMg2", "space_group": "P6_3/mmc", "share_of_atoms": 0.3, "formation_energy_eV_per_atom": -0.097, "structure_is_from": "the Materials Project"}, {"formula": "Ba", "share_of_atoms": 0.3}], "energy_above_that_mixture_meV_per_atom": 33}, "notes_on_the_results": {"notes": ["The relaxed crystal is itself among the listed phases, one from Alexandria.", "The magnetic order is undecided, since a rougher run with opposed spins, which are slight within the atomic spheres, ended near or below parallel spins and wasn't followed up. DFT often gives a metal weak moments that the real one lacks, so this one's may not be real."]}, "run_times": {"relaxation_and_ground_state": ["The learned potential PET-MAD, first guess at the structure, which DFT may not use (10 atoms): 11 s on 4 vCPUs (AMD EPYC).", "r²SCAN single point, 6 runs (10 atoms): from 15 s (98 k-points, light settings) to 38 s (128 k-points, spin-polarised, light settings) on 4 vCPUs (AMD EPYC), summing to 2.9 min.", "r²SCAN single point, 3 runs (20 atoms, spin-polarised, light settings): from 11 s (49 k-points) to 14 s (50 k-points) on 16 vCPUs (AMD EPYC), summing to 39 s.", "r²SCAN relaxation, 3 runs (10 atoms): from 15 s (256 k-points, 4 steps) to 31 s (256 k-points, spin-polarised, 4 steps) on 16 vCPUs (AMD EPYC), summing to 73 s.", "r²SCAN single point with band energies (10 atoms, 256 k-points, bands at 75 k-points, spin-polarised): 32 s on 16 vCPUs (AMD EPYC).", "Together these used 51 vCPU-minutes."]}}